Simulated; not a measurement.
{"formula": "CaTc2F11", "space_group": "I4/mcm", "property": "band gap", "method": {"name": "HSE06, without phonons or spin–orbit coupling", "program": "dft", "known_error": "In our one test on a magnet of a 4d or 5d metal HSE06's gap was about 2 eV wider than the measured one, and in 44 magnetic insulators of 3d metals it missed by 0.7 eV on average."}, "notes": ["Coordinates of k are in the reciprocal axes of the conventional cell.", "The remaining notes are on the crystal's structure and ground state.", "Without a U, r²SCAN can turn an insulating oxide or halide with moments into a metal.", "r²SCAN can give a metal moments that are too large, or that the real one lacks, and can choose the wrong order."], "caution": "The crystal's structure or ground state is in some doubt; see the notes after the results.", "structure": {"cell": {"a": 8.821, "c": 10.354}, "sites": [["Ca", "4a", 0, 0, 0.25], ["Tc", "8h", 0.1619, 0.6619, 0], ["F", "4d", 0, 0.5, 0], ["F", "8h", 0.3071, 0.8071, 0], ["F", "32m", 0.0572, 0.2239, 0.3709]], "relaxed_in": "r²SCAN", "starting_structure": "a calculated one from the Alexandria database"}, "values": {"band_gap_eV": 0.61, "gap_type": "direct", "valence_top_at": "zone-boundary point k = (0, 0, 1)", "conduction_bottom_at": "zone-boundary point k = (0, 0, 1)", "least_direct_gap_eV": 0.61}, "ground_state": {"method": "r²SCAN", "program": "dft", "energy_above_hull_meV_per_atom": 17, "band_gap_eV": 0.0, "magnetic_order": "ferromagnetic", "kind_of_order_is_decided_in_this_method": false}, "notes_on_the_results": {"notes": ["Both edges belong to the majority spin.", "The valence bands are as high at Γ, to within 0.01 eV.", "The structure was relaxed as a metal's, since r²SCAN leaves it no gap.", "The remaining notes are on the crystal's structure and ground state.", "The magnetic order is undecided, since the lowest states are too close to rank with confidence.", "The ground state's Fermi level lies less than 0.1 eV below a gap of about 1.6 eV, with 2 holes between them for every 28 atoms."]}, "run_times": {"this_property": ["HSE06 single point with band energies, 2 runs (28 atoms, 45 k-points, spin-polarised): 86 s (bands at 3 k-points) and 2.7 min (bands at 7 k-points) on 16 vCPUs (Intel Xeon).", "HSE06 single point with band energies (28 atoms, 45 k-points, bands at 7 k-points, spin-polarised): 1.8 min on 32 vCPUs (Intel Xeon).", "PBEsol+U single point, 6 runs (28 atoms, 2×2×2 k-mesh, spin-polarised): 12 to 26 s each on 4 vCPUs (Intel Xeon), summing to 1.9 min.", "PBEsol+U search for the lowest filling of the orbitals (28 atoms, 2×2×2 k-mesh, spin-polarised, light settings): 3.2 min on 4 vCPUs (Intel Xeon).", "Together these used 2.4 vCPU-hours."]}}